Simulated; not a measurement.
{"formula": "BaMgO2", "space_group": "P3_121", "property": "phonon spectrum", "method": {"name": "harmonic phonons by finite displacements in r²SCAN", "program": "The DFT code for the forces and phonopy 4.13 for the interpolation, with our own scripts for the force constants and sums", "known_error": "In our tests of r²SCAN on insulators without moments, the highest optical frequency at Γ, without any longitudinal shift, was typically 1.3% from the measured one (91 crystals) and the entropy at 298 K 1.2% (62), with nine in ten within about 6 and 4%, but one soft polar mode was 30% too low."}, "notes": ["The force constants are from frozen waves at 4 distinct wavevectors, on a superlattice that is at least 11 Å across.", "The LO–TO splitting is from Born charges and ε∞ found by perturbation theory with r²SCAN.", "The optical frequencies at Γ are without the shift of the longitudinal modes.", "The sums over the modes are given whether or not the crystal survives to each temperature, and leave out anharmonicity and thermal expansion.", "An instability between the calculated wavevectors could be missed, as could a weak one to a uniform strain.", "The Debye temperature is that of a Debye spectrum with the same mean frequency, and can lie far from the usual one, which rests on the sound waves.", "The dispersion's lines are in the reciprocal axes of the conventional cell, and run from Γ up to the wave that doubles the primitive cell. A point with * is interpolated, which is least sure for the lowest branches, and can make a real mode imaginary. At ζ = 0 the longitudinal modes have their shift for that direction.", "The remaining notes are on the crystal's structure and ground state.", "The gap in r²SCAN is typically 20 to 30% too narrow, by our tests."], "structure": {"cell": {"a": 5.901, "c": 6.753}, "sites": [["Ba", "3a", 0.3453, 0, "1/3"], ["Mg", "3b", 0.4248, 0, "5/6"], ["O", "6c", 0.1308, 0.702, 0.9599]], "relaxed_in": "r²SCAN", "starting_structure": "a calculated one from the Materials Project"}, "values": {"has_imaginary_modes": false, "highest_frequency_cm-1": 669, "optical_frequencies_at_gamma_cm-1": [85, 85, 96, 103, 103, 109, 163, 165, 165, 188, 188, 219, 226, 226, 246, 280, 280, 280, 298, 347, 347, 351, 408, 408, 409, 421, 421, 572, 578, 578, 610, 637, 637], "highest_longitudinal_frequency_at_gamma_cm-1": 669, "frequencies_at_zone_boundary_cm-1": {"M": [56, 66, 73, 78, 85, 94, 97, 102, 107, 157, 176, 177, 188, 190, 207, 223, 252, 259, 274, 289, 310, 316, 325, 329, 382, 388, 420, 425, 442, 457, 576, 593, 602, 619, 642, 647], "A": [58, 69, 69, 78, 103, 103, 107, 107, 112, 166, 181, 182, 182, 197, 197, 207, 246, 246, 277, 277, 290, 297, 338, 338, 396, 396, 417, 420, 449, 449, 571, 571, 598, 610, 654, 654], "L": [64, 71, 80, 82, 89, 94, 102, 107, 123, 160, 164, 177, 184, 189, 236, 240, 249, 261, 269, 286, 298, 314, 333, 334, 347, 370, 415, 433, 447, 490, 576, 589, 607, 610, 637, 644]}, "dispersion_cm-1": {"(ζ, 0, 0)": {"ζ = 0": [0, 0, 0, 85, 85, 96, 103, 104, 109, 163, 165, 188, 188, 219, 220, 226, 233, 246, 280, 280, 291, 298, 347, 351, 382, 408, 408, 409, 421, 445, 572, 578, 610, 614, 637, 669], "ζ = 1/4*": [45, 46, 75, 78, 84, 92, 95, 102, 107, 163, 167, 178, 189, 196, 215, 224, 242, 251, 270, 288, 311, 315, 329, 356, 370, 386, 410, 426, 436, 452, 574, 584, 606, 616, 636, 661], "ζ = 1/2": [56, 66, 73, 78, 85, 94, 97, 102, 107, 157, 176, 177, 188, 190, 207, 223, 252, 259, 274, 289, 310, 316, 325, 329, 382, 388, 420, 425, 442, 457, 576, 593, 602, 619, 642, 647]}, "(ζ, ζ, 0)": {"ζ = 0": [0, 0, 0, 85, 85, 96, 103, 104, 109, 163, 165, 188, 188, 219, 220, 226, 233, 246, 280, 280, 291, 298, 347, 351, 382, 408, 408, 409, 421, 445, 572, 578, 610, 614, 637, 669], "ζ = 1/3*": [57, 57, 68, 78, 78, 92, 102, 109, 109, 164, 175, 175, 195, 195, 212, 231, 243, 243, 279, 287, 287, 328, 342, 342, 373, 373, 425, 436, 436, 456, 584, 584, 601, 626, 641, 641], "ζ = 1/2": [56, 66, 73, 78, 85, 94, 97, 102, 107, 157, 176, 177, 188, 190, 207, 223, 252, 259, 274, 289, 310, 316, 325, 329, 382, 388, 420, 425, 442, 457, 576, 593, 602, 619, 642, 647]}, "(0, 0, ζ)": {"ζ = 0": [0, 0, 0, 85, 85, 96, 103, 103, 109, 165, 165, 188, 188, 219, 222, 226, 226, 262, 280, 280, 280, 298, 347, 347, 389, 408, 408, 421, 421, 460, 572, 578, 578, 637, 637, 660], "ζ = 1/4*": [37, 38, 62, 88, 93, 93, 105, 106, 107, 166, 170, 180, 194, 196, 214, 231, 237, 241, 278, 282, 282, 317, 322, 346, 390, 409, 410, 422, 431, 457, 571, 573, 588, 623, 647, 659], "ζ = 1/2": [58, 69, 69, 78, 103, 103, 107, 107, 112, 166, 181, 182, 182, 197, 197, 207, 246, 246, 277, 277, 290, 297, 338, 338, 396, 396, 417, 420, 449, 449, 571, 571, 598, 610, 654, 654]}}, "density_of_states": {"bin_width_cm-1": 40, "percent_of_modes": [0, 9, 16, 1, 12, 7, 7, 8, 7, 5, 6, 5, 0, 0, 7, 7, 3]}, "mean_frequency_cm-1": 295, "mean_frequency_by_element_cm-1": {"Ba": 101, "Mg": 374, "O": 353}, "debye_temperature_of_the_mean_frequency_K": 566, "widest_gap_cm-1": 81, "branch_groups": [{"branches": 9, "range_cm-1": [0, 123], "kinetic_energy_percent": {"Ba": 88}}, {"branches": 21, "range_cm-1": [157, 490], "kinetic_energy_percent": {"O": 61, "Mg": 34}}, {"branches": 6, "range_cm-1": [571, 669], "kinetic_energy_percent": {"O": 75, "Mg": 24}}], "zero_point_energy_meV_per_atom": 54.9, "vibrational_free_energy_meV_per_atom": {"50 K": 55, "100 K": 52, "200 K": 39, "298 K": 18, "600 K": -85, "1000 K": -278}, "vibrational_entropy_J_per_K_mol_atoms": {"50 K": 2.4, "100 K": 7.4, "200 K": 16.8, "298 K": 24.4, "600 K": 39.9, "1000 K": 52.3}, "isochoric_heat_capacity_J_per_K_mol_atoms": {"50 K": 4.6, "100 K": 10.1, "200 K": 17.1, "298 K": 20.5, "600 K": 23.6, "1000 K": 24.4}, "isochoric_specific_heat_at_298_K_J_per_g_K": 0.423, "mean_on_site_force_constant_N_per_m": {"Ba": 106, "Mg": 229, "O": 145}, "rms_displacement_along_one_axis_at_298_K_Å": {"Ba": 0.09, "Mg": 0.078, "O": 0.101}, "rms_displacement_along_one_axis_at_0_K_Å": {"Ba": 0.038, "Mg": 0.049, "O": 0.063}, "rms_displacement_by_axis_at_298_K_Å": {"Ba": {"c": 0.088, "perpendicular to c": 0.092}, "Mg": {"c": 0.078, "perpendicular to c": 0.078}, "O": {"c": 0.1, "perpendicular to c": 0.102}}}, "ground_state": {"method": "r²SCAN", "program": "dft", "energy_above_hull_meV_per_atom": 55, "magnetic_order": "none"}, "notes_on_the_results": {"notes": ["The zone's boundary is listed only where a wave doubles the cell. The softest mode there has 89% of its kinetic energy on Ba, and moves the atoms mostly perpendicular to c. Ba moves furthest."]}, "run_times": {"this_property": ["r²SCAN single point, 15 runs (12 atoms, 4×4×4 k-mesh): 12 to 20 s each on 4 vCPUs (AMD EPYC), summing to 4.5 min.", "r²SCAN single point, 44 runs (24 atoms, 32 k-points): 8 to 15 s each on 16 vCPUs (AMD EPYC), summing to 7.8 min.", "r²SCAN DFPT permittivity and Born charges with their ground state (12 atoms, 4×4×4 k-mesh, further k-points of its own for the field's response): 7 s on 16 vCPUs (AMD EPYC).", "phonopy, phonon spectrum and thermal properties from given force constants (12 atoms): 4 s on 4 vCPUs (AMD EPYC).", "phonopy, phonon density of states from given force constants (12 atoms): 3 s on 4 vCPUs (AMD EPYC).", "phonopy, phonon dispersion from given force constants (12 atoms): 2 s on 4 vCPUs (AMD EPYC).", "Together these used 2.4 vCPU-hours."]}}